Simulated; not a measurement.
{"formula": "Sr7CaIr2O12", "space_group": "R32", "property": "Bader charges", "method": {"name": "r²SCAN, with Bader's analysis of the density", "program": "our DFT code", "known_error": "In our tests on over 100 crystals, our DFT code's and VASP's mean charges of an element differed by 0.01 e in the median, and by about 0.3 e at most, in perchlorates, where our DFT code's match a calculation with all the electrons."}, "notes": ["Sites are numbered by element in the order of the structure's list, and are given only where an element's atoms differ by 0.05 e or more.", "A Bader charge is not an oxidation state: in a salt it's usually smaller, and in an alloy it also counts how the atoms share the space.", "Our own script averages the atoms' charges, and gives any maximum of the density on a bond between two like atoms of a non-metal or metalloid to those atoms.", "The values leave out spin–orbit coupling.", "The remaining notes are on the crystal's structure and ground state.", "The ground state's two gaps alone don't show whether spin–orbit coupling has inverted the bands.", "The magnetic orders were compared without spin–orbit coupling, which is strong on Ir, and can change which is lowest.", "r²SCAN can choose the wrong magnetic order, or give one to a crystal that really has none."], "caution": "The crystal's structure or ground state is in some doubt; see the notes after the results.", "values": {"mean_charges_e": {"Sr": 1.57, "Ca": 1.51, "Ir": 1.57, "O": -1.31}, "charges_of_unlike_sites_e": {"Sr1": 1.49, "Sr2": 1.59, "Sr3": 1.59}, "mean_basin_volumes_Å3": {"Sr": 16.4, "Ca": 12.0, "Ir": 11.9, "O": 14.1}}, "structure": {"cell": {"a": 9.754, "c": 11.656}, "sites": [["Sr", "3a", 0, 0, 0], ["Sr", "9d", 0.3655, 0, 0], ["Sr", "9e", 0.6366, 0, 0.5], ["Ca", "3b", 0, 0, 0.5], ["Ir", "6c", 0, 0, 0.2536], ["O", "18f", 0.0251, 0.8442, 0.6434], ["O", "18f", 0.0255, 0.1833, 0.152]], "relaxed_in": "r²SCAN", "starting_structure": "a calculated one from the Materials Project"}, "ground_state": {"method": "r²SCAN", "program": "our DFT code", "energy_above_hull_meV_per_atom": 2, "magnetic_order": "ferromagnetic"}, "notes_on_the_results": {"notes": ["The remaining notes are on the crystal's structure and ground state.", "A distortion to a lower symmetry strains the crystal by up to 0.8% and shifts atoms by up to 0.04 Å, which is averaged out in the structure that is given.", "Without a U, the gap in r²SCAN of a compound with moments on an open d shell can be several times too narrow."]}, "run_times": {"this_property": ["Our DFT code, r²SCAN single point with Bader charges (22 atoms, 128 k-points, spin-polarised): 88 s on 16 vCPUs (AMD EPYC)."]}}